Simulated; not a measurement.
{"formula": "Cu2(CH4N2S)(CN)2", "space_group": "P2_1", "property": "relaxed structure and formation energy", "method": {"name": "r²SCAN", "program": "dft", "known_error": "On compounds other than oxides and halides in our tests, it missed measured formation enthalpies by 0.06 eV per atom and volumes by 1.6% on average. Its competing phases and elements may have used any of our builds. Put on one zero, their energies agreed within 0.13 meV per atom in nine of ten, but about one magnetic run in fifty ended in another state."}, "notes": ["The hull is built from a list of measured and predicted phases of these elements, in the same method. Most of those were relaxed by a learned potential and then loosely by DFT, which in a few left the potential's cell as it was.", "In our tests the cohesive energies of 22 transition metals missed by 0.4 eV per atom on average, and a compound carries its elements' errors in proportion.", "The formation energy leaves out zero-point energy, which matters with so much hydrogen, and in our tests those of compounds rich in N–H bonds lay 0.06 to 0.19 eV per atom below their measured enthalpies.", "An organic compound can lie far above the hull and still keep, since its bonds change only over high barriers.", "A label such as Cu1 counts that element's sites, in the structure's order.", "The formation energy is relative to fcc Cu, graphite, N₂ molecules, H₂ molecules and orthorhombic S₈.", "Our list of phases has no other structure of this formula, so none was compared.", "r²SCAN puts Cu's and Ag's filled d levels too high, so such a compound's gap is typically 0.6 to 1.1 eV too narrow, and can close."], "caution": "Some of these results are doubtful; see the notes after them.", "values": {"formation_energy_eV_per_atom": -0.021, "energy_above_hull_meV_per_atom": 170, "cohesive_energy_eV_per_atom": 4.46, "band_gap_eV": 2.09, "gap_is_direct": false, "least_direct_gap_eV": 2.32, "density_g_per_cm3": 2.5, "volume_Å3_per_atom": 12.09, "magnetic_order": "none", "dimensions_of_bonding": 3, "is_polar": true, "nearest_neighbours_Å": {"N–H": 1.01, "C–N": 1.17, "C–S": 1.75, "Cu–C": 1.84}, "neighbours": {"Cu1": "1 C at 1.84 Å, 1 N at 1.87 Å (C–Cu–N 133°) and 1 S at 2.29 Å [CuCNS trigonal plane]", "Cu2": "1 C at 1.87 Å, 1 N at 1.92 Å (C–Cu–N 115°) and 2 S at 2.29 and 2.57 Å [CuCNS₂ tetrahedron, uneven bonds, angles 98 to 123°]", "C1 and C2": "1 N at 1.17 Å and 1 Cu at 1.84 to 1.87 Å (N–C–Cu 172 to 174°)", "C3": "2 N at 1.32 Å (120° apart) and 1 S at 1.75 Å", "N1 and N2": "1 C at 1.17 Å and 1 Cu at 1.87 to 1.92 Å (C–N–Cu 156 to 172°)", "N3 and N4": "2 H at 1.01 Å (117 to 118° apart) and 1 C at 1.32 Å", "H1": "1 N at 1.01 Å, facing 1 N at 2.63 Å (N–H···N 143°)", "H2 and H4": "1 N at 1.01 Å, facing 1 N at 2.81 to 2.86 Å (N–H···N 116 to 166°, beyond van der Waals contact)", "H3": "1 N at 1.01 Å, facing 1 N at 2.31 Å (N–H···N 155°)", "S": "1 C at 1.75 Å and 3 Cu (2 at 2.29 and 1 at 2.57 Å)"}, "shortest_distances_of_other_pairs_Å": {"Cu–Cu": 3.67}, "lowest_mixture_of_other_formulas": [{"formula": "C3H6N6", "space_group": "P2_1/c", "share_of_atoms": 0.714, "formation_energy_eV_per_atom": -0.2}, {"formula": "Cu3S2", "space_group": "P-42_1m", "share_of_atoms": 0.179, "formation_energy_eV_per_atom": -0.267, "structure_is_by_analogy": true}, {"formula": "C", "share_of_atoms": 0.071}, {"formula": "Cu", "share_of_atoms": 0.036}], "energy_above_that_mixture_meV_per_atom": 170}, "measured": ["The calculation began from the structure of COD 4512926 (doi:10.1021/acs.cgd.5b00352).", "Measured: volume 11.89 Å³/atom (293 K, diffraction)."], "structure": {"cell": {"a": 3.67, "b": 12.98, "c": 7.132, "beta": 94.8}, "sites": [["Cu", "2a", 0.2018, 0, 0.1515], ["Cu", "2a", 0.0092, 0.8322, 0.5558], ["C", "2a", -0.0733, 0.6985, 0.6398], ["C", "2a", 0.1103, 0.9679, 0.9], ["C", "2a", 0.5338, 0.2594, 0.7984], ["N", "2a", -0.1293, 0.6188, 0.708], ["N", "2a", 0.0442, 0.9357, 0.7479], ["N", "2a", 0.4013, 0.2685, 0.9642], ["N", "2a", 0.3768, 0.668, 0.2648], ["H", "2a", 0.346, 0.3388, 0.0149], ["H", "2a", 0.2813, 0.6624, 0.3933], ["H", "2a", 0.3703, 0.2073, 0.0495], ["H", "2a", 0.4255, 0.6021, 0.1952], ["S", "2a", 0.5765, 0.3687, 0.6582]], "relaxed_in": "r²SCAN", "before_relaxation": {"source": "a measured one from the Crystallography Open Database", "space_group": "P2_1", "cell": {"a": 3.67, "b": 12.787, "c": 7.104, "beta": 93.26}, "sites": [["Cu", "2a", 0.0254, 0, 0.1813], ["Cu", "2a", 0.0828, 0.8571, 0.5431], ["C", "2a", 0.0363, 0.7078, 0.6132], ["C", "2a", 0.0428, 0.976, 0.9122], ["C", "2a", 0.486, 0.2647, 0.8212], ["N", "2a", 0.0067, 0.627, 0.6838], ["N", "2a", 0.0643, 0.944, 0.7604], ["N", "2a", 0.387, 0.269, 0.9964], ["N", "2a", 0.4126, 0.6761, 0.251], ["H", "2a", 0.3205, 0.3276, 0.0432], ["H", "2a", 0.3483, 0.6738, 0.3655], ["H", "2a", 0.3888, 0.2132, 0.0641], ["H", "2a", 0.4102, 0.62, 0.184], ["S", "2a", 0.4779, 0.3794, 0.6868]]}}, "notes_on_the_results": {"notes": ["DFT reaches this structure both by itself and after a learned potential has taken the relaxation's first steps. No distortion of lower symmetry was looked for, except any that an order of spins or orbitals brings, so the crystal may be unstable against one.", "The crystal's relaxation moved far from the starting structure.", "Through its 1 N and 1 S, Cu1 shares corners with 2 Cu (Cu–S–Cu 109 to 137°). Through its 1 N and 2 S, Cu2 shares corners with 4 Cu (Cu–S–Cu 98 to 137°). That count leaves out C.", "No moments survive from a start with parallel spins.", "The band gap is indirect, from a point near k = (0.17, 0, −0.2) to the zone-boundary point k = (0.5, 0, −0.5). The least direct gap lies at the zone-boundary point k = (0.5, 0, −0.5). Here k is in the reciprocal axes of the conventional cell."]}, "run_times": {"relaxation_and_ground_state": ["The learned potential PET-MAD, first guess at the structure, which DFT may not use (28 atoms): 17 s on 4 vCPUs (Intel Xeon).", "r²SCAN single point, 3 runs (28 atoms): from 15 s (36 k-points, spin-polarised) to 16 s (112 k-points) on 16 vCPUs (AMD EPYC), summing to 47 s.", "r²SCAN relaxation, 2 runs (28 atoms): 19 s (16 k-points, 10 steps) and 21 s (30 k-points, 8 steps) on 16 vCPUs (AMD EPYC).", "r²SCAN single point with band energies, 3 runs (28 atoms, 36 k-points): from 11 s (bands at 16 k-points) to 24 s (bands at 100 k-points) on 16 vCPUs (AMD EPYC), summing to 51 s.", "Together these used 38 vCPU-minutes."]}}